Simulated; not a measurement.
{"reaction": "SnCpCl3 → SnCpCl2 + Cl", "what": "Loss of Cl from trichloro(cyclopentadienyl)tin as a radical, in the gas", "ligands": {"Cp": "cyclopentadienyl"}, "about": "Each species is calculated as one uncharged molecule in vacuum, in its lowest form found, whatever its form in a real solid, liquid or vapour. Molecules are chosen to fill series, and some have never been made.", "series": ["Loss of Cl from MCpCl3 as a radical, in the gas", "Loss of Cl from SnCl3Z as a radical, in the gas"], "method": {"program": "The DFT code, in Gaussian basis sets, with all electrons and scalar relativity (X2C).", "structures": "Shapes, conformers and spins were searched with the learned potential OrbMol-v2. The lowest few of each spin were then relaxed in PBE0-D3(BJ), which also gave the harmonic vibrations. That used x2c-TZVPPall on C and H, and the energies' basis on other atoms.", "energies": "Single points on those structures, each with a search for lower electronic states, in x2c-TZVPPall (quadruple zeta from K on) with added diffuse functions, and with no counterpoise correction. Open shells are unrestricted, and so is a singlet where that lowers it. Each species has the spin that is lowest in ωB97M-V, which is the main method. ωB97M(2) is a double hybrid.", "CCSD(T)": "On restricted Hartree–Fock orbitals, in x2c-TZVPPall, plus MP2's change on going to x2c-QZVPPall with added diffuse functions. Hf to Hg instead have cc-pwCVTZ-PP and cc-pwCVQZ-PP, with core potentials. The valence is correlated, with any shells just under it, and the rest is frozen. It isn't extrapolated to a complete basis.", "thermal_terms": "An ideal gas at 1 bar, of rigid rotors with PBE0-D3(BJ)'s unscaled harmonic vibrations. The entropy of modes under about 100 cm⁻¹ is damped by Grimme's formula. Only one conformer counts, so entropies and free energies of floppy molecules are rough. All the methods share these terms, and the spin–orbit shift.", "charges_and_bond_orders": "Intrinsic charges and spin populations come from the DFT code's own form of intrinsic atomic orbitals, and bond orders are Wiberg–Mayer indices in similar orbitals.", "spin_orbit_coupling": "Its shift is that of self-consistent two-component PBE0, in a triple-zeta basis with spin–orbit core potentials on heavy atoms. A light degenerate radical has its first-order lowering instead, and a free F, Cl or Br atom has its hydride's shift plus that lowering (an atom's from the DFT code's built-in PBE atom)."}, "check_against_measurements": "On 36 measured main-group bond enthalpies (nearly all to H, halogens or alkyls, and none of them to Ga or In), ωB97M-V is off by a mean of 10 kJ/mol (3.1%), and passes the marks that were set beforehand. Its changes between like molecules are 18% off, and 40 of the 40 clear ones have the right sign. The other methods' mean errors are PBE0-D3(BJ) 4.7% on 39, r²SCAN-D4 5.4% on 39, ωB97M(2) 3.3%, CCSD(T) 3.3% on 38. Cases that the two ωB97M functionals were probably fitted to don't count for those.", "check_of_the_search": "Of 139 random reactions that were searched again, with 2.5 times the effort and other random starts, 0 of 263 species and 2 of 32 saddles came out over 4 kJ/mol lower. The largest fall in a barrier was 41 kJ/mol (13%). The reaction enthalpies moved by a mean of 0.1 kJ/mol (0.04%). That leaves out 1 whose repeat hadn't ended.", "products_less_reactants": {"enthalpy_at_298_K_kJ_per_mol": {"ωB97M-V": 357.9, "PBE0-D3(BJ)": 344.1, "r²SCAN-D4": 337.8, "ωB97M(2)": 359.8, "CCSD(T)": 351.5}, "agreement": "The 5 values agree on its sign. They span 22 kJ/mol, or 6% of ωB97M-V's.", "its_parts_kJ_per_mol": {"ωB97M-V electronic energy": 366.1, "spin–orbit shift": -3.7, "PBE0-D3(BJ) zero-point energy": -7.3, "heating to 298 K": 2.8}, "PBE0-D3(BJ)_entropy_at_298_K_J_per_mol_K": 150, "ωB97M-V_Gibbs_energy_at_1_bar_kJ_per_mol": {"298 K": 313, "500 K": 282, "700 K": 251}, "D3(BJ)_dispersion's_part_of_PBE0's_value_kJ_per_mol": 7.2}, "the_broken_bond_in_PBE0-D3(BJ)": {"ligand": "Cl", "distances_Å": {"Sn–Cl": 2.317}, "bond_order": 0.82, "relaxed_force_constant_N_per_m": 224, "ligand's_intrinsic_charge_e": -0.36, "ligand's_Bader_charge_e": -0.56, "electronic_energy_to_part_the_unrelaxed_fragments_kJ_per_mol": 366, "their_relaxation_afterwards_kJ_per_mol": {"the rest": -15, "the ligand": 0}}, "ceilings_on_the_rate": {"method": "A rough ceiling, as no path was searched: the equilibrium constant, times the rate at which the two products would rejoin if every collision of hard spheres 5 Å across did so, and at most kT/h. A barrier to rejoining, a change of spin or the need to line up makes the real rate lower, perhaps by powers of ten. It's the forward rate alone, in the high-pressure limit, so a small molecule at a reactor's pressure can be far slower, and a surface far faster. The rates aren't checked against measurements, and an error of 10 kJ/mol changes one 8-fold at 300 °C. The methods share their entropies, whose error can be tenfold too, and isn't in the spread.", "200 °C": {"log10_of_the_rate_per_s": {"ωB97M-V": -21.7, "PBE0-D3(BJ)": -20.2, "r²SCAN-D4": -19.5, "ωB97M(2)": -22.0, "CCSD(T)": -21.0}, "spread_across_methods_in_powers_of_ten": 2.4, "in_ωB97M-V": {"set_by": "the products' parting", "ΔH_kJ_per_mol": 358, "log10_of_the_prefactor_of_exp(−ΔH/RT)_per_s": 17.8}}, "300 °C": {"log10_of_the_rate_per_s": {"ωB97M-V": -14.9, "PBE0-D3(BJ)": -13.6, "r²SCAN-D4": -13.0, "ωB97M(2)": -15.0, "CCSD(T)": -14.3}, "spread_across_methods_in_powers_of_ten": 2.0, "in_ωB97M-V": {"set_by": "the products' parting", "ΔH_kJ_per_mol": 358, "log10_of_the_prefactor_of_exp(−ΔH/RT)_per_s": 17.8}}, "400 °C": {"log10_of_the_rate_per_s": {"ωB97M-V": -10.0, "PBE0-D3(BJ)": -9.0, "r²SCAN-D4": -8.5, "ωB97M(2)": -10.2, "CCSD(T)": -9.5}, "spread_across_methods_in_powers_of_ten": 1.7, "in_ωB97M-V": {"set_by": "the products' parting", "ΔH_kJ_per_mol": 359, "log10_of_the_prefactor_of_exp(−ΔH/RT)_per_s": 17.8}}}, "species": [{"species": "SnCpCl3", "name": "trichloro(cyclopentadienyl)tin", "formula": "C5H5Cl3Sn", "spin": "singlet", "starts_relaxed": {"by the learned potential": 24, "by DFT, until clearly higher": 2}, "in_PBE0-D3(BJ)": {"bonds_to_the_centre": [{"ligand": "Cp", "count": 1, "binds": "by 1 of its 5 possible donor atoms", "distances_Å": {"Sn–C": [2.167, 2.864, 2.864, 3.587, 3.588]}, "sum_of_those_bonds'_orders": 0.89, "relaxed_force_constant_N_per_m": 178, "ligand's_intrinsic_charge_e": -0.21}, {"ligand": "Cl", "count": 2, "distances_Å": {"Sn–Cl": 2.317}, "bond_order": 0.82, "relaxed_force_constant_N_per_m": 224, "ligand's_intrinsic_charge_e": -0.36}, {"ligand": "Cl", "count": 1, "distances_Å": {"Sn–Cl": 2.301}, "bond_order": 0.85, "relaxed_force_constant_N_per_m": 237, "ligand's_intrinsic_charge_e": -0.34}], "angles_degrees": {"Cl–Sn–Cl": [106, 108], "Cl–Sn–Cp": [111, 113]}, "centre's_charge_e": {"intrinsic": 1.28, "Bader": 1.92}, "dipole_moment_D": 3.08, "highest_filled_level_eV": -7.18, "orbital_gap_eV": 4.66, "zero_point_energy_kJ_per_mol": 228.3, "entropy_at_298_K_J_per_mol_K": 444, "strongest_harmonic_infrared_bands_[cm⁻¹,km/mol]": [[378, 130], [389, 52], [778, 123], [941, 39], [955, 23]], "atoms_Å": "Sn 0.000 0.000 0.000; C 0.918 2.622 0.698; C -0.371 2.128 0.179; C -0.409 2.552 -1.232; C 0.769 3.159 -1.517; C 1.586 3.201 -0.329; H 1.251 2.504 1.719; H -1.268 2.198 0.793; H -1.237 2.374 -1.901; H 1.064 3.541 -2.483; H 2.580 3.621 -0.277; Cl -1.808 -1.075 -0.971; Cl 0.286 -0.969 2.085; Cl 1.861 -0.499 -1.258"}}, {"species": "SnCpCl2", "name": "dichloro(cyclopentadienyl)tin", "formula": "C5H5Cl2Sn", "spin": "doublet", "⟨S²⟩_in_ωB97M-V": 0.774, "starts_relaxed": {"by the learned potential": 32, "by DFT, until clearly higher": 4}, "in_PBE0-D3(BJ)": {"bonds_to_the_centre": [{"ligand": "Cp", "count": 1, "binds": "by 1 of its 5 possible donor atoms", "distances_Å": {"Sn–C": [2.348, 2.856, 2.917, 3.488, 3.519]}, "sum_of_those_bonds'_orders": 0.89, "relaxed_force_constant_N_per_m": 42, "ligand's_intrinsic_charge_e": -0.1}, {"ligand": "Cl", "count": 1, "distances_Å": {"Sn–Cl": 2.374}, "bond_order": 0.82, "relaxed_force_constant_N_per_m": 172, "ligand's_intrinsic_charge_e": -0.4}, {"ligand": "Cl", "count": 1, "distances_Å": {"Sn–Cl": 2.359}, "bond_order": 0.85, "relaxed_force_constant_N_per_m": 170, "ligand's_intrinsic_charge_e": -0.38}], "angles_degrees": {"Cl–Sn–Cl": [103], "Cl–Sn–Cp": [103, 110]}, "centre's_charge_e": {"intrinsic": 0.88, "Bader": 1.34}, "centre's_intrinsic_spin_population": 0.4, "dipole_moment_D": 3.6, "highest_filled_level_eV": -6.67, "orbital_gap_eV": 2.26, "zero_point_energy_kJ_per_mol": 221.1, "entropy_at_298_K_J_per_mol_K": 429, "strongest_harmonic_infrared_bands_[cm⁻¹,km/mol]": [[336, 141], [746, 61], [770, 64], [1315, 59], [1557, 55]], "atoms_Å": "Sn 0.000 0.000 0.000; C 1.958 -0.352 2.134; C 2.225 0.056 0.745; C 2.326 1.480 0.744; C 2.088 1.914 2.035; C 1.860 0.783 2.882; H 1.859 -1.373 2.469; H 2.689 -0.587 0.004; H 2.545 2.090 -0.119; H 2.062 2.946 2.355; H 1.626 0.832 3.935; Cl 0.180 0.771 -2.238; Cl -1.260 1.693 1.054"}}, {"species": "Cl", "name": "chlorine atom", "formula": "Cl", "smiles": "[Cl]", "spin": "doublet", "⟨S²⟩_in_ωB97M-V": 0.752}], "run_times": ["search over shapes, conformers and spins, with the learned potential OrbMol-v2, 2 runs (13 to 14 atoms): 67 to 69 s each on 4 vCPUs (AMD EPYC).", "PBE0-D3(BJ) relaxations and vibrations, in the DFT code, 2 runs (13 to 14 atoms): 330 to 692 s each on 8 vCPUs (AMD EPYC).", "single points in four functionals, with PBE0's charges and bond orders, in the DFT code, 2 runs (13 to 14 atoms): 102 to 150 s each on 8 vCPUs (AMD EPYC).", "PBE0-D3(BJ) relaxations and vibrations, in the DFT code (1 atoms): 5 s on 4 vCPUs (Intel Xeon).", "single points in four functionals, with PBE0's charges and bond orders, in the DFT code (1 atoms): 7 s on 4 vCPUs (Intel Xeon).", "PBE0 single points without and with spin–orbit coupling, in the DFT code (14 atoms): 23 s on 8 vCPUs (AMD EPYC).", "CCSD(T) in a triple-zeta basis, and MP2 in a quadruple-zeta one, in the DFT code (14 atoms): 373 s on 16 vCPUs (AMD EPYC).", "PBE0 single points without and with spin–orbit coupling, in the DFT code, 2 runs (2 to 13 atoms): 3 to 163 s each on 4 vCPUs (AMD EPYC).", "CCSD(T) in a triple-zeta basis, and MP2 in a quadruple-zeta one, in the DFT code, in which at least one calculation stopped for want of memory (13 atoms): 130 s on 16 vCPUs (AMD EPYC).", "CCSD(T) in a triple-zeta basis, and MP2 in a quadruple-zeta one, in the DFT code (13 atoms): 778 s on 32 vCPUs (AMD EPYC).", "CCSD(T) in a triple-zeta basis, and MP2 in a quadruple-zeta one, in the DFT code (1 atoms): 4 s on 4 vCPUs (AMD EPYC).", "PBE0-D3(BJ) single points of the two unrelaxed fragments, in the DFT code (13 atoms): 15 s on 4 vCPUs (AMD EPYC)."]}